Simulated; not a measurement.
{"material": "amorphous La₂O₃", "defect": "Na in place of La", "method": "These results are calculated by density functional theory, in the hybrid HSE06 unless a key names another functional. The film is modelled by 6 periodic cells, with no surface, which were chosen from 9 for a low energy and a wide gap. First the learned potential PET-MAD-S 1.6 quenched them from the melt at about 400 K/ps, with springs to keep hot anions from pairing. r²SCAN then aged each by keeping whichever of over 100 local disturbances lowered it, and r²SCAN+rVV10 relaxed it to zero stress. Plain r²SCAN then relaxed its atoms once more. Each site is a random La atom of a cell. The film only relaxes about the defect, and isn't melted or annealed with it, so an impurity that was there during growth may be bonded otherwise. Our plane-wave PAW DFT code relaxed each charge at fixed volume and spin, first in r²SCAN (500 eV) from distorted starts and from the neighbouring charges' structures, and then in HSE06 (450 eV) from the best of those, at Γ. Spin–orbit coupling and zero-point motion are left out. Charged cells have Kumagai and Oba's correction, and vertical levels that of Gake et al., both in our own code, with the film's dielectric constants from perturbation theory in r²SCAN, at Γ in one to three of its cells.", "known_error": "In our tests, mostly on vacancies, H and main-group guests in oxides and nitrides, a site's thermodynamic level in HSE06 moved by 0.05 eV in VASP at the same structures (root mean square), by 0.2 in a cell four times as large, and by 0.2 with 60% more starts, which moved a mean of six sites by 0.1. Most hardly moved, and a few by 1 eV or more. Those starts moved HSE06's vertical levels by 0.4 eV, and formation energies in both HSE06 and r²SCAN by 0.2, apart from two sites in Si₃N₄. Where we compared them, HSE06's gaps of such cells lay from about 1.5 eV under measured ones (SiO₂ and AlN) to about 1 over (Nb₂O₅), so whether a level near an edge is in a real film's gap isn't settled.", "check_against_measurements": "In HSE06, eleven vertical levels in amorphous oxides were 0.9 eV from measured absorption, photoemission and detrapping energies (root mean square), which misses our bar of 0.6, though an absorption also has the attraction that these leave out. The error in a change was 1.2 eV, against 2.1 for predicting none. HSE06's thermodynamic levels in two silicate glasses failed against redox potentials in melts: under 80% of pairs were in order, and changes were worse than predicting none. A melt compensates each charge and these cells don't, and the errors follow the defect's charge, by about 1 eV for each unit.", "definitions": "A level is the Fermi level at which two relaxed charges are equal in energy, whatever barrier lies between them. A vertical level keeps the atoms of its first charge, and has no attraction between electron and hole. Each method's edges are its own highest filled and lowest empty levels of the same cell with nothing added. They can be tail states, and they and the film's own traps can lie on the miscoordinated atoms that a fast quench leaves. U is the level at which a charge gains an electron less that at which it loses one. It is given only at sites where every carrier is on or beside the defect, and the spin on the Na changes in both steps with no bond between anions made or broken, so its mean needn't be the difference of the mean levels. A carrier counts as spread if under about half of it lies in a sphere of 15 atoms' volume. So small a cell can't hold a shallow, hydrogen-like state. A state with no unpaired electron is spin-restricted. Each method has its own state of each charge, which is the lowest that it found, except that one with a spread carrier has to be 0.7 eV lower to count, and one with a carrier trapped elsewhere 0.5 eV. Charges that weren't tried can be lower, as the film itself can trap further carriers. A bond is any contact within 0.45 Å of the covalent radii's sum that no third atom bridges at over 80°. Formation energies have the Fermi level at the method's own valence edge, and exchange atoms with bcc Na and double hcp La. They leave out what the glass itself gained, where undoing the defect shows a gain. If the Na held all the change, its formal valence would be the charge plus 3. An atom's spin or share is that in its Voronoi cell.", "charges_tried": ["0", "−1", "−2"], "site": "5 of 6", "place_angstrom": [7.83, 6.08, 2.73], "bonds_of_the_La_that_was_there_in_r2scan": "O at 2.36, O at 2.43, O at 2.43, O at 2.48, O at 2.58, O at 2.69, O at 2.86, O at 3.18 Å", "the_host_cells_atoms_by_number_of_bonds_in_r2scan": {"La": {"5": 8, "6": 17, "7": 15, "8": 2}, "O": {"3": 3, "4": 47, "5": 12, "6": 1}}, "structure_before_relaxing_made_from_the_r2scan_host": {"lattice_angstrom": [[12.421, 0.421, 0.186], [0.425, 12.312, 0.241], [0.185, 0.238, 12.143]], "positions_angstrom": {"La1": [4.16, 7.69, 5.84], "La2": [9.65, 11.9, 9.86], "La3": [10.95, 7.91, 4.19], "La4": [7.41, 8.99, 4.88], "La5": [1.46, 9.87, 4.12], "La6": [0.98, 8.54, 7.6], "La7": [1.62, 6.64, 2.17], "La8": [3.49, 9.17, 10.96], "La9": [10.35, 8.55, 9.67], "La10": [2.48, 11.75, 0.96], "La11": [3.89, 10.97, 7.68], "La12": [0.43, 1.17, 6.45], "La13": [2.88, 1.97, 9.9], "La14": [11.09, 0.85, 3.43], "La15": [5.96, 11.67, 10.76], "La16": [8.38, 11.49, 2.75], "La17": [4.83, 6.02, 12.04], "La18": [8.47, 5.75, 6.68], "La19": [6.52, 2.39, 9.13], "La20": [6.88, 8.6, 8.55], "La21": [10.77, 6.17, 0.32], "La22": [4.8, 8.68, 2.32], "La23": [4.47, 5.54, 8.35], "La24": [11.04, 4.44, 4.1], "La25": [4.81, 12.5, 3.65], "La26": [1.34, 4.95, 6.2], "La27": [11.62, 10.38, 1.04], "La28": [1.58, 5.58, 10.2], "La29": [1.01, 11.6, 9.94], "La30": [7.2, 2.44, 3.92], "La31": [7.65, 8.65, 12.23], "La32": [10.48, 10.85, 6.29], "La33": [9.29, 2.31, 6.63], "La34": [1.57, 3.12, 1.08], "La35": [8.09, 5.39, 10.48], "La36": [11.13, 4.41, 8.86], "La37": [4.08, 2.4, 6.28], "La38": [5.24, 2.47, 0.69], "La39": [7.07, 12.0, 6.69], "La40": [11.02, 2.14, 12.18], "La41": [4.62, 4.96, 3.65], "O42": [3.0, 7.71, 3.79], "O43": [6.21, 4.19, 10.94], "O44": [0.93, 1.55, 11.61], "O45": [8.65, 6.51, 12.48], "O46": [6.22, 6.57, 7.38], "O47": [10.91, 5.13, 6.61], "O48": [0.17, 11.58, 5.33], "O49": [8.94, 6.93, 8.77], "O50": [10.26, 6.12, 2.58], "O51": [5.58, 9.43, 6.55], "O52": [8.47, 3.92, 8.38], "O53": [4.4, 3.28, 8.46], "O54": [2.92, 3.92, 11.28], "O55": [3.86, 4.99, 5.91], "O56": [12.84, 6.0, 4.26], "O57": [6.54, 7.21, 10.6], "O58": [2.16, 9.82, 9.03], "O59": [6.74, 2.1, 6.32], "O60": [6.37, 0.97, 2.03], "O61": [1.81, 2.81, 5.64], "O62": [5.86, 7.16, 4.21], "O63": [1.36, 10.24, 11.85], "O64": [5.23, 9.75, 0.22], "O65": [5.13, 9.86, 9.39], "O66": [8.86, 0.67, 4.42], "O67": [4.46, 12.48, 5.9], "O68": [12.52, 8.84, 2.68], "O69": [11.47, 10.37, 8.65], "O70": [3.43, 11.86, 10.85], "O71": [0.65, 5.27, 0.39], "O72": [5.96, 6.87, 1.39], "O73": [3.56, 6.82, 10.21], "O74": [2.58, 9.47, 6.21], "O75": [9.76, 10.01, 4.17], "O76": [1.96, 0.55, 8.1], "O77": [4.83, 2.62, 4.08], "O78": [1.05, 4.01, 8.54], "O79": [11.15, 2.11, 8.19], "O80": [6.52, 4.14, 2.39], "O81": [6.75, 11.35, 4.43], "O82": [8.04, 13.15, 10.68], "O83": [10.39, 4.28, 11.19], "O84": [0.61, 11.32, 2.32], "O85": [4.95, 1.61, 10.93], "O86": [12.11, 9.07, 5.85], "O87": [11.63, 2.87, 2.13], "O88": [8.2, 9.97, 10.22], "O89": [8.64, 4.17, 4.69], "O90": [7.45, 9.22, 2.36], "O91": [10.29, 12.47, 1.75], "O92": [10.29, 8.6, -0.15], "O93": [3.28, 4.7, 1.86], "O94": [2.38, 6.64, 7.57], "O95": [11.16, 2.42, 5.19], "O96": [3.21, 1.4, 1.52], "O97": [11.44, 12.35, 11.29], "O98": [5.79, 12.6, 8.54], "O99": [9.22, 12.53, 7.67], "O100": [3.27, 7.61, 0.82], "O101": [3.46, 10.71, 2.91], "O102": [8.82, 7.14, 4.86], "O103": [11.84, 6.82, 9.96], "O104": [8.43, 9.8, 6.94], "Na105": [7.83, 6.08, 2.73]}}, "gap_in_hse06_ev": 4.7, "gap_in_r2scan_ev": 3.69, "levels": [{"charges": "0/−1", "above_valence_edge_in_hse06_ev": 2.01, "below_conduction_edge_in_hse06_ev": 2.68, "above_valence_edge_in_r2scan_ev": 1.08, "notes_on_hse06": ["Here the spin changes on the atoms beside the Na, and hardly on the Na itself."]}, {"charges": "−1/−2", "above_valence_edge_in_hse06_ev": 0.97, "below_conduction_edge_in_hse06_ev": 3.73, "above_valence_edge_in_r2scan_ev": 0.32, "notes_on_hse06": ["Here the spin changes on the atoms beside the Na, and hardly on the Na itself."]}, {"charges": "0/−2", "above_valence_edge_in_hse06_ev": 1.49, "below_conduction_edge_in_hse06_ev": 3.21, "above_valence_edge_in_r2scan_ev": 0.7}], "vertical_levels": [{"from_charge": "−1", "to_charge": "−2", "above_valence_edge_in_hse06_ev": 2.83, "below_conduction_edge_in_hse06_ev": 1.86}], "states_in_hse06": [{"charge": "0", "unpaired_electrons": 0, "carriers": "on or beside the defect", "lowest_of_the_charges_tried_at_fermi_levels": "below 1.49 eV", "formation_energy_in_r2scan_ev": 6.74, "bonds_of_the_added_Na": "O at 2.24, O at 2.32, O at 2.35, O at 2.59 Å", "new_bonds_between_anions": ["O72–O80 at 1.46 Å"], "other_minima": [{"uncorrected_energy_over_this_in_hse06_ev": -0.07, "unpaired_electrons": 0, "carriers": "some trapped elsewhere in the film"}, {"uncorrected_energy_over_this_in_hse06_ev": 0.08, "unpaired_electrons": 0}, {"uncorrected_energy_over_this_in_hse06_ev": 0.99, "unpaired_electrons": 2, "carriers": "some trapped elsewhere in the film"}], "unpaired_electrons_tried_in_either_method": [0, 2], "starts": {"HSE06": 4, "r²SCAN": 35}, "largest_force_ev_per_angstrom": 0.021, "relaxed_positions_of_atoms_that_moved_over_0.15_angstrom": {"La1": [4.01, 7.82, 5.77], "La2": [9.57, 11.66, 10.06], "La9": [10.43, 8.33, 9.89], "La12": [0.5, 1.11, 6.32], "La17": [4.81, 5.84, 11.98], "La21": [10.79, 5.36, 0.77], "La22": [4.71, 8.87, 2.29], "La23": [4.41, 5.52, 8.18], "La24": [10.97, 4.51, 4.32], "La31": [8.03, 8.67, 12.26], "La32": [10.4, 10.75, 6.39], "La36": [11.25, 4.16, 8.84], "La38": [5.35, 2.31, 0.58], "La41": [4.75, 5.03, 3.61], "O42": [2.88, 7.91, 3.72], "O43": [6.34, 4.09, 10.97], "O45": [9.52, 6.91, 11.71], "O47": [11.1, 5.08, 6.71], "O48": [0.01, 11.58, 5.28], "O50": [10.14, 6.08, 2.74], "O52": [8.6, 3.85, 8.43], "O54": [3.09, 3.97, 11.4], "O57": [6.64, 7.14, 11.06], "O62": [5.67, 7.34, 4.13], "O64": [4.53, 10.14, 0.33], "O65": [5.0, 9.76, 9.46], "O69": [11.27, 10.19, 8.62], "O70": [3.29, 12.01, 10.7], "O72": [6.36, 5.51, 1.73], "O75": [9.61, 9.95, 4.15], "O78": [1.17, 3.97, 8.69], "O79": [11.3, 2.04, 8.12], "O80": [6.56, 4.14, 2.21], "O83": [10.35, 4.06, 11.16], "O84": [0.65, 11.48, 2.3], "O87": [11.49, 3.16, 2.04], "O88": [7.83, 9.99, 10.3], "O89": [8.65, 4.08, 4.96], "O90": [7.18, 9.33, 2.16], "O92": [9.95, 9.52, -0.29], "O93": [3.22, 4.75, 1.99], "O94": [2.42, 6.7, 7.39], "O100": [3.52, 7.46, 0.83], "O102": [8.86, 7.2, 5.12], "O103": [12.33, 7.28, 9.51], "O104": [8.27, 9.81, 6.95], "Na105": [7.98, 5.98, 3.32]}}, {"charge": "−1", "unpaired_electrons": 1, "carriers": "on or beside the defect", "formation_energy_in_r2scan_ev": 7.82, "correction_included_in_hse06_ev": 0.19, "bonds_of_the_added_Na": "O at 2.31, O at 2.43, O at 2.58, O at 2.62, O at 2.64 Å", "atoms_with_most_spin": [{"atom": "O72", "spin": 0.62, "from_the_added_atom_angstrom": 2.6, "bonds": "La at 2.41, La at 2.43, Na at 2.58, La at 2.59 Å"}, {"atom": "O57", "spin": 0.36, "from_the_added_atom_angstrom": 4.5, "bonds": "La at 2.45, La at 2.46, La at 2.48, La at 2.80 Å"}], "other_minima": [{"uncorrected_energy_over_this_in_hse06_ev": -0.11, "unpaired_electrons": 1, "carriers": "some trapped elsewhere in the film"}, {"uncorrected_energy_over_this_in_hse06_ev": 0.14, "unpaired_electrons": 1}, {"uncorrected_energy_over_this_in_hse06_ev": 0.35, "unpaired_electrons": 1}, {"uncorrected_energy_over_this_in_hse06_ev": 2.0, "unpaired_electrons": 1, "carriers": "some trapped elsewhere in the film"}], "unpaired_electrons_tried_in_either_method": [1], "starts": {"HSE06": 5, "r²SCAN": 20}, "largest_force_ev_per_angstrom": 0.021, "relaxed_positions_of_atoms_that_moved_over_0.15_angstrom": {"La1": [4.02, 7.79, 5.73], "La2": [9.6, 11.66, 10.03], "La8": [3.35, 9.11, 10.9], "La9": [10.41, 8.34, 9.9], "La10": [2.64, 11.7, 0.93], "La12": [0.51, 1.1, 6.33], "La21": [10.75, 5.37, 0.77], "La23": [4.39, 5.53, 8.18], "La24": [10.92, 4.52, 4.32], "La31": [7.99, 8.73, 12.31], "La36": [11.23, 4.16, 8.82], "O42": [2.89, 7.86, 3.69], "O43": [6.35, 4.15, 11.04], "O45": [9.48, 6.93, 11.71], "O47": [11.1, 5.11, 6.71], "O50": [10.06, 6.07, 2.73], "O52": [8.6, 3.88, 8.45], "O54": [3.02, 3.96, 11.39], "O57": [6.6, 7.19, 10.94], "O62": [5.7, 7.27, 4.08], "O64": [4.57, 10.09, 0.29], "O69": [11.24, 10.17, 8.59], "O70": [3.33, 12.02, 10.73], "O72": [6.23, 6.9, 1.13], "O75": [9.62, 9.95, 4.16], "O78": [1.14, 4.03, 8.66], "O79": [11.31, 2.04, 8.12], "O83": [10.34, 4.08, 11.15], "O84": [0.68, 11.47, 2.31], "O87": [11.48, 3.16, 2.03], "O88": [7.84, 10.01, 10.27], "O89": [8.67, 4.03, 5.05], "O90": [7.22, 9.5, 2.21], "O92": [9.99, 9.54, -0.3], "O94": [2.41, 6.72, 7.36], "O102": [8.83, 7.21, 5.11], "O103": [12.34, 7.34, 9.54], "O104": [8.25, 9.82, 6.93], "Na105": [7.77, 6.04, 3.01]}}, {"charge": "−2", "unpaired_electrons": 0, "lowest_of_the_charges_tried_at_fermi_levels": "above 1.49 eV", "formation_energy_in_r2scan_ev": 8.14, "correction_included_in_hse06_ev": 0.48, "bonds_of_the_added_Na": "O at 2.34, O at 2.44, O at 2.49, O at 2.64, O at 2.67 Å", "unpaired_electrons_tried_in_either_method": [0], "starts": {"HSE06": 3, "r²SCAN": 15}, "largest_force_ev_per_angstrom": 0.02, "relaxed_positions_of_atoms_that_moved_over_0.15_angstrom": {"La1": [4.03, 7.81, 5.75], "La2": [9.59, 11.59, 10.04], "La8": [3.33, 9.13, 10.88], "La9": [10.45, 8.31, 9.93], "La10": [2.62, 11.68, 0.92], "La12": [0.67, 1.03, 6.22], "La17": [5.03, 6.06, 11.97], "La21": [10.75, 5.34, 0.76], "La23": [4.44, 5.56, 8.17], "La24": [10.96, 4.48, 4.29], "La28": [1.65, 5.64, 10.33], "La29": [1.07, 11.77, 9.91], "La31": [7.88, 8.6, 12.28], "La32": [10.44, 10.7, 6.37], "La33": [9.38, 2.15, 6.64], "La35": [8.26, 5.36, 10.36], "La36": [11.33, 4.05, 8.8], "La39": [7.16, 11.96, 6.8], "O42": [2.9, 7.84, 3.7], "O43": [6.43, 4.13, 11.05], "O45": [9.46, 6.88, 11.71], "O47": [11.16, 5.06, 6.71], "O48": [0.02, 11.5, 5.25], "O50": [10.06, 6.04, 2.72], "O52": [8.65, 3.82, 8.41], "O54": [3.04, 3.92, 11.44], "O57": [6.68, 7.14, 10.63], "O58": [2.07, 9.95, 8.95], "O62": [5.7, 7.31, 4.19], "O64": [4.59, 10.06, 0.26], "O65": [4.99, 9.79, 9.4], "O67": [3.77, 12.6, 5.78], "O69": [11.24, 10.14, 8.6], "O70": [3.33, 12.03, 10.73], "O72": [6.13, 6.99, 1.26], "O73": [3.67, 6.74, 10.12], "O75": [9.61, 9.95, 4.17], "O78": [1.18, 4.06, 8.73], "O79": [11.41, 1.96, 8.07], "O81": [6.7, 11.44, 4.57], "O82": [7.98, 13.01, 10.6], "O83": [10.4, 4.04, 11.12], "O84": [0.66, 11.47, 2.29], "O87": [11.46, 3.15, 2.03], "O88": [7.8, 9.99, 10.29], "O89": [8.73, 3.98, 5.05], "O90": [7.21, 9.53, 2.22], "O92": [9.97, 9.5, -0.31], "O93": [3.19, 4.73, 2.05], "O94": [2.44, 6.74, 7.38], "O98": [5.65, 12.57, 8.46], "O99": [9.28, 12.39, 7.76], "O100": [3.28, 7.48, 0.72], "O102": [8.84, 7.2, 5.07], "O103": [12.46, 7.44, 9.65], "O104": [8.28, 9.8, 6.94], "Na105": [7.73, 6.09, 2.94]}}]}